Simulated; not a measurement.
{"formula": "MgAgZn4", "space_group": "F-43m", "property": "relaxed structure and formation energy", "method": {"name": "r²SCAN", "program": "dft", "known_error": "On alloys and other crystals with few anions or none in our tests, it missed measured formation enthalpies by 0.05 eV per atom and volumes by 1.5% on average. Its competing phases and elements may have used one too. Put on one zero, their energies agreed within 0.13 meV per atom in nine of ten, but about one magnetic run in fifty ended in another state."}, "notes": ["A learned potential took the relaxation's first steps, and DFT finished it. No distortion of lower symmetry was looked for, except any that an order of spins or orbitals brings, so the crystal may be unstable against one.", "The hull is built from a list of measured and predicted phases of these elements, in the same method. Most of those were relaxed by a learned potential and then loosely by DFT, which in a few left the potential's cell as it was.", "In our tests the cohesive energies of 22 transition metals missed by 0.4 eV per atom on average, and a compound carries its elements' errors in proportion.", "The states at the Fermi level are averaged over about 0.1 eV.", "The formation energy is relative to hcp Mg, fcc Ag and hcp Zn.", "Our list of phases has no other structure of this formula, so none was compared."], "structure": {"cell": {"a": 7.176}, "sites": [["Mg", "4a", 0, 0, 0], ["Ag", "4c", 0.25, 0.25, 0.25], ["Zn", "16e", 0.6249, 0.6249, 0.6249]], "relaxed_in": "r²SCAN", "before_relaxation": {"source": "a calculated one from the Alexandria database", "space_group": "F-43m", "cell": {"a": 7.276}, "sites": [["Mg", "4a", 0, 0, 0], ["Ag", "4c", 0.25, 0.25, 0.25], ["Zn", "16e", 0.6247, 0.6247, 0.6247]]}}, "values": {"formation_energy_eV_per_atom": -0.109, "energy_above_hull_meV_per_atom": 0, "cohesive_energy_eV_per_atom": 1.85, "band_gap_eV": 0.0, "states_at_fermi_level_per_eV_per_atom": 0.24, "unenhanced_sommerfeld_coefficient_mJ_per_K2_per_mol_of_atoms": 0.57, "density_g_per_cm3": 7.08, "volume_Å3_per_atom": 15.4, "magnetic_order": "none", "dimensions_of_bonding": 3, "is_polar": false, "nearest_neighbours_Å": {"Zn–Zn": 2.53, "Ag–Zn": 2.97, "Mg–Zn": 2.98}, "neighbours": {"Mg": "12 Zn at 2.98 Å and 4 Ag at 3.11 Å", "Ag": "12 Zn at 2.97 Å and 4 Mg at 3.11 Å", "Zn": "6 Zn (3 at 2.53 and 3 at 2.54 Å), 3 Ag at 2.97 Å and 3 Mg at 2.98 Å [icosahedron]"}, "lowest_mixture_of_other_formulas": [{"formula": "Mg3AgZn8", "space_group": "P3m1", "share_of_atoms": 0.667, "formation_energy_eV_per_atom": -0.137, "structure_is_from": "Alexandria"}, {"formula": "AgZn2", "space_group": "Fd-3m", "share_of_atoms": 0.333, "formation_energy_eV_per_atom": -0.048, "structure_is_by_analogy": true}], "energy_above_that_mixture_meV_per_atom": -1}, "notes_on_the_results": {"notes": ["The relaxed crystal is itself among the listed phases, one from Alexandria.", "No lower state came from starting with parallel spins."]}, "run_times": {"relaxation_and_ground_state": ["The learned potential PET-MAD, first guess at the structure, which DFT may not use (6 atoms): 12 s on 4 vCPUs (AMD EPYC).", "r²SCAN single point, 5 runs (6 atoms): from 7 s to 10 s (both of those: 7×7×7 k-mesh, spin-polarised, light settings) on 4 vCPUs (AMD EPYC), summing to 43 s.", "r²SCAN relaxation (6 atoms, 432 k-points, 4 steps): 14 s on 4 vCPUs (AMD EPYC).", "r²SCAN single point with band energies (6 atoms, 8×8×8 k-mesh, bands at 96 k-points): 17 s on 4 vCPUs (AMD EPYC).", "Together these used 5.7 vCPU-minutes."]}}